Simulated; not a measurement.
{"formula": "V2Co21B6", "space_group": "Fm-3m", "property": "magnetocrystalline anisotropy and orbital moments", "method": {"name": "r²SCAN with spin–orbit coupling, by second variation with a local stand-in for r²SCAN's exchange–correlation kernel in the spins' response", "program": "dft", "known_error": "We haven't tested its orbital moments against measurements."}, "notes": ["Orbital moments are means over a site's atoms, within atomic spheres, in second variation, and positive where parallel to the atom's spin.", "The finest k-mesh has 125 points, with 155 empty bands and a smearing of 0.1 eV.", "The remaining notes are on the crystal's structure and ground state.", "r²SCAN puts the magnetic metals Cr, Fe and Co too low in energy beside many of their compounds, so one that has been made can seem unstable, most of all where that element is among its competing phases.", "r²SCAN can give a metal moments that are too large, or that the real one lacks, and can choose the wrong order."], "values": {"anisotropy_constant_MJ_per_m3": null, "spin_magnetisation_T": 1.05, "orbital_moments_μB": {"spins along a": {"V": -0.012, "Co1": 0.086, "Co2": 0.033, "Co3": 0.061}}}, "structure": {"cell": {"a": 10.367}, "sites": [["V", "8c", 0.25, 0.25, 0.25], ["Co", "4a", 0, 0, 0], ["Co", "32f", 0.3803, 0.3803, 0.3803], ["Co", "48h", 0, 0.1712, 0.1712], ["B", "24e", 0.2753, 0, 0]], "relaxed_in": "r²SCAN", "starting_structure": "a calculated one from the Materials Project"}, "ground_state": {"method": "r²SCAN", "program": "dft", "energy_above_hull_meV_per_atom": 40, "magnetic_order": "ferrimagnetic"}, "notes_on_the_results": {"notes": ["In the calculated order, spins are parallel out to 2.31 Å, and opposed in all of the Co2–V pairs at 2.34 Å and in none of the Co2–Co2 pairs at 2.48 Å. An element's sites are numbered as they come in the structure. The real crystal's pattern can be another.", "Spin–orbit coupling is added to the collinear state by second variation. In r²SCAN the spin moments within atomic spheres are V −0.81, Co1 2.10, Co2 0.93, Co3 1.62, B −0.08 μB.", "The crystal and its order are cubic, so to second order in the coupling no direction is favoured. The fourth-order constant that is left isn't calculated. In a metal it is usually some hundredths of a MJ/m³, but can be much more where an atom has a large orbital moment."]}, "run_times": {"this_property": ["r²SCAN single point with force-theorem magnetic anisotropy (29 atoms, 5×5×5 k-mesh, spin-polarised): 59 s on 16 vCPUs (AMD EPYC)."]}}